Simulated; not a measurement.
{"formula": "KBiSnI6", "space_group": "P312", "property": "band gap", "method": {"name": "HSE06, without phonons or spin–orbit coupling, but for the values that name the coupling", "program": "dft", "known_error": "In our tests on 56 compounds of Tl, Pb or Bi, HSE06 without spin–orbit coupling missed the measured gap by 0.5 eV on average, and was usually too wide."}, "notes": ["The change that spin–orbit coupling makes to the gap is from HSE06 made self-consistent with it.", "In our tests on 16 gaps under 4 eV, HSE06 with the coupling was 0.2 eV narrower than measured on average, and it can be 1 eV narrower in an ionic crystal."], "values": {"band_gap_eV": 2.65, "gap_type": "direct", "valence_top_at": "A", "conduction_bottom_at": "A", "least_direct_gap_eV": 2.65, "band_gap_with_spin_orbit_eV": 1.66, "gap_type_with_spin_orbit": "indirect, but nearly direct", "least_direct_gap_with_spin_orbit_eV": 1.68}, "structure": {"cell": {"a": 7.944, "c": 7.432}, "sites": [["K", "1a", 0, 0, 0], ["Bi", "1d", "1/3", "2/3", 0.5], ["Sn", "1f", "2/3", "1/3", 0.5], ["I", "6l", 0.0076, 0.368, 0.2535]], "relaxed_in": "r²SCAN+rVV10", "starting_structure": "a calculated one from the Alexandria database"}, "ground_state": {"method": "r²SCAN+rVV10", "program": "dft", "energy_above_hull_meV_per_atom": 32, "band_gap_eV": 2.26, "band_gap_with_spin_orbit_eV": 1.31, "magnetic_order": "none"}, "run_times": {"this_property": ["HSE06 single point with band energies, 2 runs (9 atoms): 30 s (3×3×3 k-mesh, bands at 5 k-points) and 31 s (12 k-points, bands at 3 k-points) on 16 vCPUs (Intel Xeon).", "HSE06+SOC single point with band energies (9 atoms, 12 k-points, bands at 3 k-points): 4.0 min on 32 vCPUs (Intel Xeon).", "Together these used 2.4 vCPU-hours."]}}